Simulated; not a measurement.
{"formula": "RaSr3Br8", "space_group": "I4/mmm", "property": "refractive index and optical absorption", "method": {"name": "r²SCAN+rVV10 by independent particles, moved to HSE06's gap, without excitons, local fields, phonons or spin–orbit coupling", "program": "dft", "known_error": "In our tests on 54 crystals with direct gaps over 1.2 eV, it missed the refractive index measured below the gap by 3% on average, while Abbe numbers were about a quarter too high, and absorption near the edge was often only half the measured."}, "notes": ["The onsets rest on HSE06's gap, which is too narrow in such halides, and leave out excitons, which lower a real edge and so take back part of that error. In our tests on five, that gap lay from 1.5 eV under the measured edge of absorption to 0.3 above it.", "The remaining notes are on the crystal's structure and ground state.", "Nearly all the compounds of Ra from which the hull is built are copies of like elements' compounds, so a missing competing phase is likelier than usual.", "The gap of a halide in r²SCAN+rVV10 is typically 25 to 35% too narrow, by our tests."], "values": {"refractive_index_at_long_wavelengths": 1.79, "electronic_permittivity": 3.22, "refractive_index_at_589_nm": 1.83, "birefringence_at_long_wavelengths": 0.0, "birefringence_at_589_nm": 0.0, "abbe_number": 36, "onset_of_direct_absorption_at_1_per_μm_eV": 5.7, "onset_above_band_gap_eV": 0.38, "onset_of_direct_absorption_at_10_per_μm_eV": 6.29, "direct_absorption_at_589_nm_per_μm": 0, "efficiency_of_an_ideal_solar_cell_0.5_μm_thick_by_direct_absorption_percent": 0.0}, "structure": {"cell": {"a": 7.485, "c": 14.949}, "sites": [["Ra", "2a", 0, 0, 0], ["Sr", "2b", 0, 0, 0.5], ["Sr", "4d", 0, 0.5, 0.25], ["Br", "16m", 0.2424, 0.2424, 0.3714]], "relaxed_in": "r²SCAN+rVV10", "starting_structure": "a guess, made by putting other elements into another crystal's structure, with its cell estimated from like compounds, by learned potentials and a fit to DFT's volumes"}, "ground_state": {"method": "r²SCAN+rVV10", "program": "dft", "energy_above_hull_meV_per_atom": 33, "magnetic_order": "none"}, "notes_on_the_results": {"notes": ["Every transition is moved up by 0.64 eV, which makes the least direct gap 5.32 eV, as in HSE06. That is also its band gap.", "The transition across r²SCAN+rVV10's least direct gap, at Γ, is forbidden or nearly so: its Kane energy 2|p|²/m is under 0.01 eV. The first transition at that point whose mean Kane energy is 1 eV or more lies 0.37 eV higher.", "Direct absorption that is under 1 per μm, but can still matter in a thick piece, begins at the least direct gap of 5.32 eV.", "The polarisations' onsets lie close together: their spread, from where one reaches 1 per μm to where all do, is 0.01 eV.", "Up to 12 eV, the mean ε₂, smoothed by 0.1 eV, has peaks of 8.2 at 7.9 eV and 4.5 at 9.7 eV."]}, "run_times": {"this_property": ["HSE06 single point with band energies (12 atoms, 16 k-points, bands at 4 k-points): 11 s on 16 vCPUs (AMD EPYC).", "r²SCAN+rVV10 single point with independent-particle optics, 2 runs (12 atoms, 75 k-points): 67 s (1 k-point for the optics, 59 empty bands) and 6.7 min (92 empty bands, k·p interpolation between the k-points) on 4 vCPUs (Intel Xeon).", "Together these used 34 vCPU-minutes."]}}